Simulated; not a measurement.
{"defect": "Sn in place of Ga", "place": "3.9 Å into the amorphous InGaZnO₄ from interface 1, amorphous InGaZnO₄ under amorphous SiO₂", "stack": "amorphous SiO₂ on amorphous InGaZnO₄ (model 2)", "series": ["Sn on the Ga site of amorphous InGaZnO₄ in a stack of amorphous SiO₂ on amorphous InGaZnO₄ (model 2), by its depth at interface 1, amorphous InGaZnO₄ under amorphous SiO₂"], "model": "The clean cell has 245 atoms and is 11.0 × 11.0 Å in the plane. It repeats 14 Å of amorphous InGaZnO₄ and 13 Å of amorphous SiO₂, with no vacuum. The periodic stack has 14 Å of amorphous InGaZnO₄ and 13 Å of amorphous SiO₂, with two abrupt interfaces and no hydrogen. Both glasses were melted and quenched together, with walls to keep their cations from mixing, on the learned potential NEP89, and then annealed on the learned potential PET-MAD, while a restraint kept the layers from polarising along the normal. This one was chosen from 8 that r²SCAN relaxed, by their energies, gaps, built-in fields and odd coordinations. r²SCAN aged it by keeping whichever of 280 local disturbances lowered it, and relaxed its atoms and its period at a fixed area. It is one model of many possible local structures.", "method": "Plane-wave PAW DFT in our DFT code, with waves that fade out about a cutoff of 510 eV and end at 561, the one k-point (¼, ¼, ¼) and 0.01 eV of Gaussian smearing. The meta-GGA r²SCAN and the screened hybrid HSE06 each relaxed all the atoms, at a fixed lattice. The learned potential PET-MAD, which knows no charge, relaxed 42 starts near this site and proposed 8 forms. Rough neutral single points, and then the relaxed states' orbitals, suggested which charges could be stable with the Fermi level between about -0.3 and 2.9 eV on HSE06's scale below. No charge past ±4 was tried, nor past ±2 in a cell that differs from the clean one only by an O atom or an added H. r²SCAN relaxed the likeliest forms, and some that were built by rule, with the charge +1 or 0. In each charge that it held, it also relaxed any new form among the lowest two that another learned potential found from those forms and 32 or more distortions. That search had two rounds, whose starts and forms are counted together, repeats included. The second had more and other distortions, and handed up to twice as many forms to r²SCAN. HSE06 relaxed the lowest of them and further starts, with the charge +1 or 0. Each charge's lowest state was then solved again, in every functional, with a free spin and a search for lower electronic states. A charge counts only if it stays at the defect. Its periodic images are removed by this study's own solution of Komsa and Pasquarello's model, with a Gaussian charge and a fitted dipole between layers of calculated permittivity, lined up at the far atoms. As a check, HSE06 relaxed each state again in a cell of twice the area, without that search. A layer's band edges are calculated apart, in the same functional on a k-mesh, and lined up by the potential at its inner atoms. They are the bulk material's, and lack a thin layer's confinement, though a monolayer's are those of the lone sheet. A crystal's have r²SCAN's shift from spin–orbit coupling, which nothing else has, and a glass's lie in the tails of its bands. No energy has vibrations or temperature.", "known_errors": "Against 10 measured levels of dangling bonds at Si and SiC under SiO₂, HSE06 was 0.58 eV off on average (28% of the gap). That failed our check, as it did no better between like cases than predicting no change. On Si its +1/0 levels were on average 0.31 eV too low (28%), and its 0/−1 levels 0.13 eV too high (12%). On SiC those of a C adatom over a second-layer C, which may not be the measured centre, were 2.01 eV too high (62%). Against 46 measured levels of main-group defects in bulk crystals, placed in the middle of such stacks' channels, HSE06 gave a value for 43, and was 0.13 eV off on average (7% of the gap). That missed our marks, but beat predicting no change between like cases. Against 24 measured levels of transition metals placed likewise, HSE06 was 0.18 eV off on average (13% of the gap). That passed our check. Against 9 measured levels in insulators, which are less surely assigned, HSE06 gave a value for 7, and was 0.54 eV off on average (8% of the insulator's calculated gap), mostly too low. That missed our marks, but beat predicting no change between like cases. Against 36 measured valence offsets at insulators, HSE06 was 0.73 eV off on average (36% of their size), mostly too low. That missed our marks, but beat predicting no change between like cases. HSE06's isotropic hyperfine couplings were a median of 22% from 9 measured ones. That missed our marks, but beat predicting no change between like cases. This stack's HSE06 barrier for holes from amorphous InGaZnO₄ into amorphous SiO₂, as a mean over its interfaces, is 0.48 eV (30%) under one laboratory's measurement. A 4×4 k-mesh moved r²SCAN's formation energies of seven defects by up to 0.03 eV (about 1%) in a stack on Si that is 12 Å wide, and a Si vacancy's by 0.18 eV (about 5%) in one of 11 Å. The search for forms had one round unless the method says two, and it can miss a lower one, above all in a glass. After one round, a harder search put some charge over 0.1 eV lower in r²SCAN in 18 of 70 random defects, by 0.55 eV on average (19% of those formation energies) and up to 1.3. After two, a third round did so in 8 of 50 others, by 0.47 eV on average (23% of those formation energies) and up to 1.0. A state with fewer than two unpaired electrons had our DFT code's light search for lower electronic states, and its standard one lowered none of 180 such states. In 139 defects, VASP's r²SCAN levels on the same structures differed by 0.02 eV on average (0.8% of the first layer's HSE06 gap).", "notes": ["None of the other charges that were tried gave HSE06 a deep level in that range. This cell can't show a shallow level."], "conventions": "Edges, levels and orbitals count from each functional's own valence edge of amorphous InGaZnO₄, where that layer comes nearest to the defect. A formation energy has the Fermi level there, and exchanges atoms with grey Sn and α-Ga. A solid element has its r²SCAN structure, a dense k-mesh, and no spin unless it's Cr, Mn, Fe, Co or Ni. A hybrid's energy for a metal is a doubtful zero, as the program often warned there of an unstable state, and its search lowered Co and Ni by 0.1 to 0.3 eV an atom. Atoms keep their numbers in the clean stack. The near atoms' places count from the defect's centre, with z across the layers. Each is at its periodic image nearest that, so a bond may cross the cell's edge. An IAO charge is an atom's charge in our DFT code's intrinsic atomic orbitals.", "the_site_in_the_clean_stack_in_HSE06": {"atoms": [{"atom": "Ga19", "bonds_angstrom": ["O 1.843", "O 1.850", "O 1.855", "O 1.855"], "bond_angles_degrees": [98.4, 99.2, 108.1, 112.4, 116.4, 123.3], "iao_charge": 1.09}]}, "band_edges_eV": {"HSE06": {"amorphous InGaZnO₄": {"valence": 0.0, "conduction": 2.62}, "amorphous SiO₂": {"valence": -1.45, "conduction": 6.02}}, "HISS": {"amorphous InGaZnO₄": {"valence": 0.0, "conduction": 3.55}, "amorphous SiO₂": {"valence": -1.62, "conduction": 6.92}}, "TASK": {"amorphous InGaZnO₄": {"valence": 0.0, "conduction": 2.47}, "amorphous SiO₂": {"valence": -1.69, "conduction": 6.81}}, "r²SCAN": {"amorphous InGaZnO₄": {"valence": 0.0, "conduction": 1.51}, "amorphous SiO₂": {"valence": -1.44, "conduction": 4.92}}}, "lowest held charges as the Fermi level rises through the gap of amorphous InGaZnO₄": {"HSE06": ["+1"], "HISS": ["+1"], "TASK": ["+1"], "r²SCAN": ["+1"]}, "charge_states": [{"charge": "+1", "formation_energy_eV": {"HSE06": -1.32, "HISS": -1.75, "r²SCAN": -0.58}, "in_HSE06": {"net_spin_moment_mu_B": 0, "atoms": [{"atom": "Sn246", "bonds_angstrom": {"O107": 1.99, "O106": 2.014, "O127": 2.031, "O202": 2.035, "O126": 2.212, "O234": 2.231}, "iao_charge": 1.75}, {"atom": "In29", "bonds_angstrom": {"O90": 1.972, "O82": 2.016, "O181": 2.154, "O224": 2.281, "O98": 2.299}, "iao_charge": 1.28, "iao_charge_in_the_clean_stack": 1.25}, {"atom": "O234", "bonds_angstrom": {"Ga5": 1.878, "Zn44": 2.059, "Sn246": 2.231, "In32": 2.343}, "bond_angles_degrees": [85.8, 93.2, 107.5, 113.1, 121.6, 122.1], "iao_charge": -0.93, "iao_charge_in_the_clean_stack": -0.92}, {"atom": "In34", "bonds_angstrom": {"O98": 2.093, "O78": 2.14, "O222": 2.155, "O183": 2.182, "O192": 2.217}, "iao_charge": 1.29, "iao_charge_in_the_clean_stack": 1.29}, {"atom": "O82", "bonds_angstrom": {"In29": 2.016, "In32": 2.032, "In40": 2.157}, "bond_angles_degrees": [103.2, 121.6, 129.8], "iao_charge": -0.82, "iao_charge_in_the_clean_stack": -0.81}, {"atom": "Zn45", "bonds_angstrom": {"O228": 1.921, "O72": 1.944, "O189": 2.028, "O187": 2.074}, "bond_angles_degrees": [85.8, 87.6, 102.7, 110.6, 112.4, 149.2], "iao_charge": 1.5, "iao_charge_in_the_clean_stack": 1.5}, {"atom": "O63", "bonds_angstrom": {"Ga13": 1.879, "Ga7": 1.884, "In27": 2.482}, "bond_angles_degrees": [114.2, 117.5, 126.4], "iao_charge": -0.88, "iao_charge_in_the_clean_stack": -0.89}], "new_bonds_angstrom": {"In29–O98": 2.3, "O106–Sn246": 2.01, "O107–Sn246": 1.99, "O126–Sn246": 2.21, "O127–Sn246": 2.03, "O202–Sn246": 2.03, "O234–Sn246": 2.23}, "broken_bonds_angstrom": {"In29–O234": 3.36, "In34–O82": 2.86, "Zn45–O63": 2.78}, "largest_move_of_a_host_atom_angstrom": {"within 5 Å": 0.76, "beyond": 0.5}, "included_correction_for_periodic_images_eV": 0.02, "near_atoms_angstrom": {"Sn246": [0.0, 0.0, 0.0], "O107": [-0.36, -1.37, -1.4], "O106": [0.19, 0.51, 1.94], "O127": [1.57, 0.84, -0.97], "O202": [-1.42, 1.44, -0.23], "O126": [-1.6, -1.36, 0.71], "O234": [1.37, -1.6, 0.73], "In32": [-0.39, -3.08, 0.27], "Zn44": [1.35, -0.9, 2.66], "Zn48": [-2.33, -1.87, -1.38], "Ga6": [-2.86, -0.42, 1.61], "Ga5": [2.92, -1.54, -0.33], "Zn60": [0.56, -1.68, -3.02], "Ga17": [-1.89, 2.74, 1.1], "Ga15": [-2.66, 1.67, -1.68], "O89": [-2.86, -0.13, -2.16], "Ga12": [3.11, 1.84, -0.23], "O78": [-0.34, 3.58, 1.89], "O224": [0.69, -2.51, 3.4], "O82": [0.68, -4.6, 1.09], "Ga13": [-2.79, -0.66, -3.91], "In40": [1.48, 4.62, 0.18], "O222": [-2.04, -4.75, 1.02], "O63": [-3.06, -2.48, -3.53], "O183": [-2.94, 3.93, 2.19], "In29": [1.9, -4.3, 2.67], "In27": [-1.34, -4.27, -3.57], "Ga7": [-4.68, -2.85, -2.64], "In34": [-1.32, 5.25, 2.79], "O98": [0.12, -4.83, 4.01], "O90": [3.38, -3.73, 3.84], "O181": [3.11, 5.34, 1.52], "O192": [-3.12, -4.87, 3.74], "O72": [-1.8, -3.71, -5.59], "Zn45": [-3.7, -3.61, -5.99], "O228": [-5.38, -2.69, -5.83], "O187": [-4.7, -5.35, -5.49], "O189": [-3.99, -3.48, -8.0]}}, "change of HSE06's formation energy in a cell of twice the area, eV": 0.02, "higher_forms_without_the_electronic_search": {"HSE06": [{"eV_higher": 0.16, "net_spin_moment_mu_B": 0, "new_bonds_angstrom": {"O106–Sn246": 1.97, "O107–Sn246": 1.97, "O126–Sn246": 2.19, "O127–Sn246": 2.02, "O202–Sn246": 1.97}, "broken_bonds_angstrom": {"Zn45–O63": 2.77, "Zn48–O126": 2.32}}], "r²SCAN": [{"eV_higher": 0.13, "net_spin_moment_mu_B": 0, "new_bonds_angstrom": {"O106–Sn246": 1.98, "O107–Sn246": 1.98, "O126–Sn246": 2.19, "O127–Sn246": 2.02, "O202–Sn246": 1.98}, "broken_bonds_angstrom": {"Zn45–O63": 2.67}}]}}], "charges_tried_and_not_held": {"HSE06": {"0": "an electron lay in the stack's own empty states, wholly or in part"}, "r²SCAN": {"0": "an electron lay in the stack's own empty states, wholly or in part"}}, "agreement_of_the_functionals": {"formation_energies_of_one_sign": "1 of 1"}, "run_times": ["r²SCAN relaxation in our DFT code, 8 runs (245 atoms): 64 to 176 s each on 16 vCPUs (AMD EPYC).", "search of the defect's forms with the learned potential PET-MAD, 2 runs (245 atoms): 168 to 251 s each on 16 vCPUs (AMD EPYC, Intel Xeon).", "r²SCAN single point with a search for lower states in our DFT code, 2 runs (245 atoms): 119 to 168 s each on 16 vCPUs (AMD EPYC).", "r²SCAN rough single points on the proposed forms in our DFT code, 2 runs (245 atoms): 83 to 112 s each on 16 vCPUs (AMD EPYC).", "relaxations with a learned potential, and not DFT, 2 runs (245 atoms): 6 to 10 s each on one shared H100.", "HSE06 relaxation in our DFT code (245 atoms): 499 s on 16 vCPUs (AMD EPYC).", "HSE06 single point with a search for lower states in our DFT code, 2 runs (245 atoms): 34 to 36 s each on one H200.", "HSE06 relaxation in our DFT code (245 atoms): 22 s on one H100.", "HSE06 relaxation in our DFT code, 3 runs (245 to 490 atoms): 19 to 37 s each on one H200.", "HISS single point with a search for lower states in our DFT code (245 atoms): 54 s on one H100.", "HISS single point with a search for lower states in our DFT code (245 atoms): 61 s on one H200.", "TASK single point with a search for lower states in our DFT code, 2 runs (245 atoms): 170 to 175 s each on 16 vCPUs (AMD EPYC).", "HSE06 relaxation in our DFT code (490 atoms): 979 s on 60 vCPUs (AMD EPYC)."]}